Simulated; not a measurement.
{"material": "amorphous La₂Si₂O₇", "defect": "interstitial Cu", "method": "These results are calculated by density functional theory, in the hybrid HSE06 unless a key names another functional. The film is modelled by 6 periodic cells, with no surface, which were chosen from 8 for a low energy, a wide gap and few dangling bonds. First the learned potential PET-MAD-S 1.6 quenched them from the melt at about 70 K/ps, with springs to keep hot anions from pairing. r²SCAN then aged each by keeping whichever of over 100 local disturbances lowered it, and r²SCAN+rVV10 relaxed it to zero stress. Plain r²SCAN then relaxed its atoms once more. Each site is a random hollow of a cell. The film only relaxes about the defect, and isn't melted or annealed with it, so an impurity that was there during growth may be bonded otherwise. The search can move the defect by a bond or more, and to another place at each charge. Our plane-wave PAW DFT code relaxed each charge at fixed volume and spin, first in r²SCAN (500 eV) from distorted starts and from the neighbouring charges' structures, and then in HSE06 (450 eV) from the best of those, and at some sites also from the bond that two holes make in the cell with nothing added, at Γ. Spin–orbit coupling and zero-point motion are left out. Charged cells have Kumagai and Oba's correction, and vertical levels that of Gake et al., both in our own code, with the film's dielectric constants from perturbation theory in r²SCAN, at Γ in one to three of its cells. A carrier that is trapped away from the defect gets a point charge of its own, even in a neutral cell. Where such a neutral has one pair and no spin, the defect's point charge is shifted by the dipole of the ions' moves. With a distant carrier the correction is rough, and can be off by more than the error stated below.", "known_error": "In our tests, mostly on vacancies, H and main-group guests in oxides and nitrides, a site's thermodynamic level in HSE06 moved by 0.05 eV in VASP at the same structures (root mean square), by 0.2 in a cell four times as large, and by 0.2 with 60% more starts, which moved a mean of six sites by 0.1. Most hardly moved, and a few by 1 eV or more. Those starts moved HSE06's vertical levels by 0.4 eV, and formation energies in both HSE06 and r²SCAN by 0.2, apart from two sites in Si₃N₄. Where we compared them, HSE06's gaps of such cells lay from about 1.5 eV under measured ones (SiO₂ and AlN) to about 1 over (Nb₂O₅), so whether a level near an edge is in a real film's gap isn't settled.", "check_against_measurements": "In HSE06, eleven vertical levels in amorphous oxides were 0.9 eV from measured absorption, photoemission and detrapping energies (root mean square), which misses our bar of 0.6, though an absorption also has the attraction that these leave out. The error in a change was 1.2 eV, against 2.1 for predicting none. HSE06's thermodynamic levels in two silicate glasses failed against redox potentials in melts: under 80% of pairs were in order, and changes were worse than predicting none. A melt compensates each charge and these cells don't, and the errors follow the defect's charge, by about 1 eV for each unit.", "definitions": "A level is the Fermi level at which two relaxed charges are equal in energy, whatever barrier lies between them. A vertical level keeps the atoms of its first charge, and has no attraction between electron and hole. Each method's edges are its own highest filled and lowest empty levels of the same cell with nothing added. They can be tail states, and they and the film's own traps can lie on the miscoordinated atoms that a fast quench leaves. U is the level at which a charge gains an electron less that at which it loses one. It is given only at sites where every carrier is on or beside the defect, and the spin on the Cu changes in both steps with no bond between anions made or broken, so its mean needn't be the difference of the mean levels. A carrier counts as spread if under about half of it lies in a sphere of 15 atoms' volume. So small a cell can't hold a shallow, hydrogen-like state. A state with no unpaired electron is spin-restricted. Some vertical levels' final states were also tried with two unpaired electrons, of parallel or opposed spins, and the lowest that is on or beside the defect counts. Each method has its own state of each charge, which is the lowest that it found before any correction, except that one with a spread carrier has to be 0.7 eV lower to count, and one with a carrier trapped elsewhere 0.5 eV. Charges that weren't tried can be lower, as the film itself can trap further carriers. A bond is any contact within 0.45 Å of the covalent radii's sum that no third atom bridges at over 80°. But two cations, or two anions, that have two N or O neighbours in common count as bonded only if they share a filled orbital near the gap. Formation energies have the Fermi level at the method's own valence edge, and exchange atoms with fcc Cu. They leave out what the glass itself gained, where undoing the defect shows a gain. If the Cu held all the change, its formal valence would be the charge. An atom's spin or share is that in its Voronoi cell. Where a state lists contacts between the film's cations, two that have an N or O neighbour in common appear only if they share a filled orbital near the gap. A real bond can be missing from that list.", "charges_tried": ["+3", "+2", "+1", "0", "−1"], "site": "1 of 6", "place_angstrom": [2.85, 9.43, 4.92], "the_host_cells_atoms_by_number_of_bonds_in_r2scan": {"La": {"6": 1, "7": 9, "8": 8, "9": 2}, "O": {"2": 4, "3": 41, "4": 25}, "Si": {"4": 20}}, "structure_before_relaxing_made_from_the_r2scan_host": {"lattice_angstrom": [[11.653, -0.298, -0.091], [-0.302, 11.568, 0.179], [-0.093, 0.178, 11.72]], "positions_angstrom": {"La1": [3.05, 7.36, 1.51], "La2": [6.47, 0.7, 4.07], "La3": [3.47, 11.09, 6.94], "La4": [6.36, 5.7, 11.92], "La5": [8.95, 8.42, 9.09], "La6": [4.01, 3.7, 6.88], "La7": [3.03, 3.12, 10.58], "La8": [7.84, 4.84, 3.77], "La9": [9.63, 1.43, 6.59], "La10": [5.71, 7.01, 6.27], "La11": [9.17, 8.69, 0.76], "La12": [8.57, 8.97, 4.64], "La13": [1.83, 1.69, 4.44], "La14": [5.5, 8.92, 10.52], "La15": [0.8, 5.25, 5.15], "La16": [1.0, 9.19, 10.08], "La17": [8.25, 2.03, 0.75], "La18": [0.55, 9.43, 4.1], "La19": [9.4, 4.16, 9.6], "La20": [11.39, 0.55, 10.9], "O21": [3.84, 5.47, 2.42], "O22": [8.76, 4.33, 6.16], "O23": [4.44, 1.96, 8.68], "O24": [2.73, 4.1, 4.5], "O25": [10.22, 10.45, 3.8], "O26": [8.05, 2.73, 8.0], "O27": [0.82, 5.03, 11.79], "O28": [10.61, 6.12, 10.33], "O29": [3.31, 9.56, 11.32], "O30": [4.71, 10.83, 9.09], "O31": [1.0, 10.98, 5.93], "O32": [3.72, 4.87, 9.14], "O33": [5.69, 11.17, 6.44], "O34": [7.97, -0.02, 8.05], "O35": [0.23, 3.85, 2.39], "O36": [10.78, 2.97, 7.98], "O37": [6.52, 0.99, 10.16], "O38": [7.56, 9.22, 2.39], "O39": [1.23, 7.6, 6.42], "O40": [7.45, 6.61, 2.19], "O41": [8.63, 6.14, 8.18], "O42": [8.06, 11.12, 5.7], "O43": [10.46, 9.49, 10.63], "O44": [6.14, 7.95, 4.11], "O45": [10.28, 7.98, 2.83], "O46": [1.17, 2.32, 9.37], "O47": [5.41, 7.98, 1.34], "O48": [3.39, 6.13, 6.46], "O49": [8.51, 0.49, 2.81], "O50": [10.4, 10.99, 7.6], "O51": [1.55, 3.96, 7.16], "O52": [1.65, 11.4, 3.25], "O53": [1.45, 2.31, 0.5], "O54": [10.66, 6.03, 1.2], "O55": [1.34, 11.13, 11.65], "O56": [3.66, 11.09, 1.59], "O57": [4.09, 11.18, 4.22], "O58": [7.81, 4.11, 11.17], "O59": [0.66, 1.55, 6.87], "O60": [7.17, 2.53, 5.49], "O61": [6.12, 1.41, 1.72], "O62": [10.69, 6.03, 6.61], "O63": [3.95, 0.71, 10.83], "O64": [10.16, -0.5, 1.01], "O65": [0.85, 6.93, 3.27], "O66": [4.82, 3.41, 0.33], "O67": [7.3, 9.07, 7.2], "O68": [8.18, 6.73, 5.61], "O69": [11.04, 1.25, 2.76], "O70": [9.22, 3.16, 2.77], "O71": [10.53, 2.89, 11.73], "O72": [5.28, 4.91, 4.62], "O73": [1.35, 10.97, 8.48], "O74": [6.67, 3.88, 2.0], "O75": [4.08, 6.75, 11.0], "O76": [11.21, 8.07, 8.29], "O77": [10.62, 8.46, 5.73], "O78": [5.19, 7.18, 8.74], "O79": [3.65, 8.7, 6.68], "O80": [7.6, 7.63, 10.94], "O81": [2.58, 7.3, 8.74], "O82": [3.49, 1.66, 5.88], "O83": [9.09, 1.1, 10.24], "O84": [4.41, 2.93, 3.01], "O85": [7.55, 10.25, 10.46], "O86": [6.26, 4.59, 7.09], "O87": [11.2, 2.86, 4.73], "O88": [2.76, 9.1, 3.09], "O89": [10.27, 5.47, 3.82], "O90": [0.98, 7.61, 11.83], "Si91": [9.04, 5.86, 6.67], "Si92": [5.41, 2.85, 1.72], "Si93": [0.38, 3.47, 0.78], "Si94": [0.31, 11.45, 7.35], "Si95": [5.01, 0.74, 9.56], "Si96": [6.53, 7.95, 2.53], "Si97": [10.01, -0.03, 2.56], "Si98": [7.11, 10.66, 6.96], "Si99": [7.39, 3.51, 6.77], "Si100": [7.89, 0.19, 9.69], "Si101": [11.33, 7.54, 6.81], "Si102": [3.9, 6.44, 9.42], "Si103": [0.68, 2.85, 7.93], "Si104": [2.75, 7.46, 7.09], "Si105": [-0.1, 6.41, 11.7], "Si106": [10.93, 6.48, 2.76], "Si107": [3.11, 10.69, 3.06], "Si108": [4.08, 4.46, 3.64], "Si109": [2.93, 11.05, 11.85], "Si110": [10.71, 2.8, 3.18], "Cu111": [2.85, 9.43, 4.92]}}, "gap_in_hse06_ev": 6.17, "gap_in_r2scan_ev": 4.92, "levels": [{"charges": "+3/+2", "above_valence_edge_in_hse06_ev": 1.17, "below_conduction_edge_in_hse06_ev": 4.99, "above_valence_edge_in_r2scan_ev": 0.47, "notes_on_hse06": ["Here a carrier lies mainly on the film's atoms beyond the defect's first neighbours at charge +3, in a trap that the film has anyway or that the defect made."]}, {"charges": "+2/+1", "above_valence_edge_in_hse06_ev": 1.88, "below_conduction_edge_in_hse06_ev": 4.29, "above_valence_edge_in_r2scan_ev": 1.03}, {"charges": "+1/0", "above_valence_edge_in_hse06_ev": 5.11, "below_conduction_edge_in_hse06_ev": 1.06, "above_valence_edge_in_r2scan_ev": 4.26}, {"charges": "0/−1", "above_valence_edge_in_hse06_ev": 4.19, "below_conduction_edge_in_hse06_ev": 1.97, "above_valence_edge_in_r2scan_ev": 3.52}, {"charges": "+1/−1", "above_valence_edge_in_hse06_ev": 4.65, "below_conduction_edge_in_hse06_ev": 1.52, "above_valence_edge_in_r2scan_ev": 3.89}], "vertical_levels": [{"from_charge": "+2", "to_charge": "+1", "above_valence_edge_in_hse06_ev": 3.44, "below_conduction_edge_in_hse06_ev": 2.72}, {"from_charge": "+1", "to_charge": "+2", "above_valence_edge_in_hse06_ev": 0.13, "below_conduction_edge_in_hse06_ev": 6.04}, {"from_charge": "0", "to_charge": "+1", "above_valence_edge_in_hse06_ev": 3.6, "below_conduction_edge_in_hse06_ev": 2.56}, {"from_charge": "0", "to_charge": "−1", "above_valence_edge_in_hse06_ev": 6.2, "below_conduction_edge_in_hse06_ev": -0.03, "notes_on_hse06": ["Here it lies within the conduction band."]}, {"from_charge": "−1", "to_charge": "0", "above_valence_edge_in_hse06_ev": 2.6, "below_conduction_edge_in_hse06_ev": 3.57}], "u_by_charge_in_hse06_ev": {"+1": 3.23, "0": -0.91}, "states_in_hse06": [{"charge": "+3", "unpaired_electrons": 0, "carriers": "some trapped elsewhere in the film", "lowest_of_the_charges_tried_at_fermi_levels": "below 1.17 eV", "formation_energy_in_r2scan_ev": -3.08, "correction_included_in_hse06_ev": 1.35, "bonds_of_the_added_Cu": "O at 1.84, O at 1.86 Å", "new_bonds_between_anions": ["O80–O85 at 1.47 Å"], "trapped_pairs": [{"what": "two holes, in a new bond", "mainly_on": [{"atom": "O80", "from_the_added_atom_angstrom": 6.0, "bonds": "O at 1.47, La at 2.50, La at 2.51 Å"}, {"atom": "O85", "from_the_added_atom_angstrom": 5.8, "bonds": "O at 1.47, La at 2.38, La at 2.50, La at 2.51 Å"}]}], "other_minima": [{"uncorrected_energy_over_this_in_hse06_ev": 0.6, "unpaired_electrons": 2}, {"uncorrected_energy_over_this_in_hse06_ev": 1.2, "unpaired_electrons": 0, "carriers": "on or beside the defect"}, {"uncorrected_energy_over_this_in_hse06_ev": 1.24, "unpaired_electrons": 2, "carriers": "on or beside the defect"}, {"uncorrected_energy_over_this_in_hse06_ev": 1.5, "unpaired_electrons": 0, "carriers": "on or beside the defect"}, {"uncorrected_energy_over_this_in_hse06_ev": 1.68, "unpaired_electrons": 0, "carriers": "on or beside the defect"}], "unpaired_electrons_tried_in_either_method": [0, 2], "starts": {"HSE06": 6, "r²SCAN": 20}, "largest_force_ev_per_angstrom": 0.019, "relaxed_positions_of_atoms_that_moved_over_0.15_angstrom": {"La2": [6.46, 0.9, 4.08], "La4": [6.22, 5.57, 11.98], "La5": [9.07, 9.04, 8.89], "La9": [9.81, 1.43, 6.26], "La10": [5.76, 6.88, 6.43], "La11": [9.41, 9.0, 0.87], "La14": [5.33, 8.92, 10.5], "La19": [9.52, 4.27, 9.65], "La20": [11.39, 0.67, 10.78], "O21": [4.02, 5.47, 2.47], "O22": [8.79, 4.39, 6.94], "O23": [4.27, 1.88, 8.6], "O25": [10.09, 10.27, 3.47], "O26": [7.8, 2.35, 8.03], "O27": [1.04, 5.01, 11.98], "O28": [10.9, 5.92, 10.3], "O33": [5.69, 11.48, 6.5], "O34": [7.98, -0.21, 8.15], "O35": [0.3, 3.65, 2.46], "O36": [10.69, 2.77, 8.0], "O37": [6.44, 1.08, 9.98], "O38": [7.62, 9.08, 2.38], "O40": [7.4, 6.46, 2.16], "O41": [8.62, 6.69, 8.25], "O43": [10.51, 9.77, 10.63], "O54": [10.76, 5.91, 1.19], "O57": [4.2, 10.99, 4.18], "O60": [7.5, 2.73, 5.46], "O64": [10.08, -0.06, 0.99], "O67": [7.18, 9.15, 6.98], "O68": [8.16, 6.56, 5.61], "O69": [10.92, 1.18, 3.27], "O76": [11.25, 8.22, 8.31], "O80": [7.82, 8.15, 10.87], "O83": [9.0, 1.36, 10.13], "O85": [7.59, 9.6, 10.83], "O86": [6.19, 4.43, 7.26], "O87": [11.15, 3.02, 4.85], "Si91": [9.02, 6.01, 6.87], "Si96": [6.57, 7.85, 2.42], "Si100": [7.81, 1.12, 9.11], "Si105": [0.06, 6.33, 11.74], "Cu111": [5.06, 9.34, 4.24]}}, {"charge": "+2", "unpaired_electrons": 1, "carriers": "on or beside the defect", "lowest_of_the_charges_tried_at_fermi_levels": "above 1.17 eV and below 1.88 eV", "formation_energy_in_r2scan_ev": -2.61, "correction_included_in_hse06_ev": 0.8, "bonds_of_the_added_Cu": "O at 1.87, O at 1.94, O at 1.98, O at 2.03 Å", "atoms_with_most_spin": [{"atom": "Cu111", "spin": 0.77}], "other_minima": [{"uncorrected_energy_over_this_in_hse06_ev": 3.59, "unpaired_electrons": 1, "carriers": "some trapped elsewhere in the film"}], "unpaired_electrons_tried_in_either_method": [1], "starts": {"HSE06": 5, "r²SCAN": 15}, "largest_force_ev_per_angstrom": 0.016, "relaxed_positions_of_atoms_that_moved_over_0.15_angstrom": {"La2": [6.61, 0.79, 4.0], "La3": [3.32, 11.3, 7.31], "La9": [9.55, 1.38, 6.72], "La10": [5.93, 6.8, 6.53], "O27": [0.68, 5.03, 11.69], "O33": [5.49, 10.83, 6.37], "O34": [7.75, -0.02, 8.01], "O38": [7.5, 9.18, 2.6], "O40": [7.23, 6.6, 2.41], "O42": [7.91, 11.11, 5.7], "O44": [5.83, 8.03, 4.25], "O47": [5.33, 8.07, 1.44], "O48": [3.56, 6.18, 6.51], "O52": [1.96, 11.43, 3.48], "O57": [4.58, 10.8, 3.87], "O73": [1.19, 11.01, 8.58], "O80": [7.57, 7.64, 11.09], "Si96": [6.38, 7.98, 2.67], "Si98": [6.99, 10.56, 6.94], "Si107": [3.25, 10.61, 2.96], "Cu111": [4.73, 9.42, 5.12]}}, {"charge": "+1", "unpaired_electrons": 0, "carriers": "on or beside the defect", "lowest_of_the_charges_tried_at_fermi_levels": "above 1.88 eV and below 4.65 eV", "formation_energy_in_r2scan_ev": -1.58, "correction_included_in_hse06_ev": 0.28, "bonds_of_the_added_Cu": "O at 1.84, O at 1.88 Å", "unpaired_electrons_tried_in_either_method": [0, 2], "starts": {"HSE06": 3, "r²SCAN": 15}, "largest_force_ev_per_angstrom": 0.031, "relaxed_positions_of_atoms_that_moved_over_0.15_angstrom": {"La10": [5.8, 6.89, 6.42], "O57": [4.16, 11.04, 4.14], "Cu111": [4.98, 9.36, 4.33]}}, {"charge": "0", "unpaired_electrons": 1, "carriers": "on or beside the defect", "formation_energy_in_r2scan_ev": 2.68, "bonds_of_the_added_Cu": "O at 1.97, O at 1.98, La at 3.20 Å", "atoms_with_most_spin": [{"atom": "Cu111", "spin": 0.38}, {"atom": "La2", "spin": 0.13, "from_the_added_atom_angstrom": 3.0, "bonds": "O at 2.39, O at 2.42, O at 2.46, O at 2.48, O at 2.53, O at 2.63 Å"}, {"atom": "La12", "spin": 0.12, "from_the_added_atom_angstrom": 3.2, "bonds": "O at 2.36, O at 2.44, O at 2.45, O at 2.46, O at 2.49, O at 2.75, O at 2.92, O at 2.97, Cu at 3.20 Å"}], "other_minima": [{"uncorrected_energy_over_this_in_hse06_ev": 0.09, "unpaired_electrons": 1}, {"uncorrected_energy_over_this_in_hse06_ev": 0.28, "unpaired_electrons": 1}], "unpaired_electrons_tried_in_either_method": [1], "starts": {"HSE06": 3, "r²SCAN": 19}, "largest_force_ev_per_angstrom": 0.012, "relaxed_positions_of_atoms_that_moved_over_0.15_angstrom": {"O33": [5.69, 11.41, 6.56], "O40": [7.52, 6.52, 2.08], "O44": [5.99, 7.66, 3.93], "O47": [5.47, 7.88, 1.21], "O57": [4.15, 11.03, 4.2], "Si96": [6.56, 7.82, 2.4], "Cu111": [5.35, 9.46, 4.38]}}, {"charge": "−1", "unpaired_electrons": 0, "carriers": "on or beside the defect", "lowest_of_the_charges_tried_at_fermi_levels": "above 4.65 eV", "formation_energy_in_r2scan_ev": 6.19, "correction_included_in_hse06_ev": -0.07, "bonds_of_the_added_Cu": "La at 3.09, La at 3.10, La at 3.17 Å", "other_minima": [{"uncorrected_energy_over_this_in_hse06_ev": 0.1, "unpaired_electrons": 0}], "unpaired_electrons_tried_in_either_method": [0], "starts": {"HSE06": 2, "r²SCAN": 26}, "largest_force_ev_per_angstrom": 0.02, "relaxed_positions_of_atoms_that_moved_over_0.15_angstrom": {"La1": [3.28, 7.42, 1.54], "La4": [6.56, 5.8, 11.7], "La5": [8.9, 8.85, 8.89], "La6": [3.83, 3.68, 6.99], "La8": [8.13, 4.91, 3.59], "La10": [5.62, 6.79, 6.14], "La11": [9.11, 8.84, 0.66], "La12": [8.37, 9.14, 4.79], "La13": [1.92, 1.56, 4.4], "La14": [5.56, 9.01, 10.02], "La18": [0.51, 9.35, 3.96], "La19": [9.6, 4.08, 9.65], "O21": [3.57, 5.51, 2.59], "O22": [8.13, 5.14, 6.05], "O23": [4.42, 2.2, 8.86], "O24": [2.61, 3.96, 4.57], "O25": [10.08, 10.21, 3.62], "O26": [8.36, 3.1, 7.69], "O27": [1.25, 4.74, 11.92], "O28": [11.22, 5.72, 10.18], "O29": [3.51, 9.59, 11.21], "O30": [4.66, 11.07, 9.04], "O32": [3.56, 4.92, 9.2], "O33": [5.59, 11.89, 6.61], "O34": [7.97, 0.38, 8.11], "O35": [0.4, 3.56, 2.52], "O36": [10.8, 2.6, 8.22], "O37": [6.5, 1.17, 10.22], "O38": [7.61, 9.07, 2.47], "O39": [1.12, 7.51, 6.48], "O40": [8.01, 6.61, 1.71], "O41": [8.68, 5.99, 8.6], "O42": [7.9, 11.2, 5.89], "O44": [7.02, 7.07, 4.04], "O45": [10.69, 7.96, 2.22], "O46": [1.36, 2.17, 9.35], "O47": [5.6, 7.48, 1.61], "O49": [8.45, 0.43, 2.94], "O50": [10.33, 10.86, 7.45], "O51": [1.37, 3.91, 7.2], "O52": [1.51, 11.32, 3.06], "O53": [1.52, 2.04, 0.58], "O54": [11.08, 5.65, 1.1], "O55": [1.4, 11.0, 11.55], "O57": [3.81, 11.53, 4.17], "O58": [7.96, 4.08, 11.21], "O60": [7.42, 2.8, 5.28], "O61": [6.2, 1.64, 1.78], "O62": [10.49, 6.07, 6.67], "O64": [10.11, -0.23, 1.03], "O65": [1.02, 6.91, 3.27], "O66": [4.88, 3.57, 0.33], "O67": [6.75, 9.59, 7.81], "O68": [8.26, 7.62, 6.67], "O69": [10.99, 1.09, 3.22], "O70": [9.36, 3.11, 2.63], "O71": [10.72, 2.85, 11.79], "O72": [5.07, 4.92, 4.77], "O73": [1.28, 10.82, 8.38], "O74": [6.65, 4.17, 2.02], "O75": [4.3, 6.87, 10.9], "O76": [11.08, 8.14, 8.22], "O77": [10.65, 8.41, 5.55], "O78": [5.14, 7.07, 8.51], "O79": [3.51, 8.7, 6.64], "O80": [7.59, 7.89, 10.71], "O82": [3.31, 1.63, 6.06], "O83": [9.1, 1.3, 10.32], "O85": [7.57, 10.48, 10.47], "O86": [6.03, 4.37, 7.2], "O87": [10.99, 3.05, 4.83], "O88": [2.89, 9.15, 3.19], "O89": [10.38, 5.63, 3.65], "O90": [1.32, 7.41, 11.74], "Si91": [8.88, 6.19, 7.05], "Si92": [5.47, 3.08, 1.74], "Si93": [0.56, 3.28, 0.9], "Si94": [0.25, 11.34, 7.24], "Si95": [4.99, 0.92, 9.61], "Si96": [6.94, 7.6, 2.49], "Si98": [6.85, 11.05, 7.15], "Si99": [7.36, 3.73, 6.62], "Si100": [7.89, 0.43, 9.75], "Si103": [0.7, 2.68, 7.98], "Si105": [0.35, 6.12, 11.63], "Si106": [11.18, 6.45, 2.51], "Si108": [3.93, 4.46, 3.73], "Cu111": [5.23, 9.45, 4.62]}}]}